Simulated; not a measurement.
{"formula": "C17H17N3O2S", "space_group": "P2_1", "property": "refractive index and optical absorption", "method": {"name": "r²SCAN+rVV10 by independent particles, moved to HSE06's gap, without excitons, local fields, phonons or spin–orbit coupling", "program": "dft", "known_error": "In our tests on three crystals of molecules or rare-gas atoms the refractive index was 6 to 9% too high, partly because their relaxed cells are denser than the measured ones."}, "notes": ["Local fields, which are strong in a molecule or a molecular ion, would lower the index most along its bonds, and can halve the birefringence, though they hardly changed a carbonate's.", "The onsets rest on HSE06's gap, which is too narrow in such crystals, and leave out excitons, which lower a real edge and so take back much of that error, or reverse it. In our two tests, that gap lay 0.3 and 0.4 eV above the measured edge of absorption.", "Coordinates of k are in the reciprocal axes of the conventional cell.", "The remaining notes are on the crystal's structure and ground state.", "In a crystal of molecules, the gap in r²SCAN+rVV10 was typically 35 to 45% narrower than by G₀W₀ in our tests."], "structure": {"cell": {"a": 9.785, "b": 7.783, "c": 11.541, "beta": 112.37}, "sites": [["C", "2a", 0.0176, 0, 0.4753], ["C", "2a", 0.0143, 0.3623, 0.2332], ["C", "2a", 0.0237, 0.9757, 0.9706], ["C", "2a", 0.0665, 0.85, 0.3117], ["C", "2a", 0.071, 0.4432, 0.1531], ["C", "2a", 0.0838, 0.3228, 0.7528], ["C", "2a", 0.117, 0.9383, 0.4252], ["C", "2a", 0.1337, 0.815, 0.8087], ["C", "2a", 0.1331, 0.4749, 0.5885], ["C", "2a", 0.1714, 0.9262, 0.0131], ["C", "2a", 0.1819, 0.3872, 0.7023], ["C", "2a", 0.2267, 0.8455, 0.9324], ["C", "2a", 0.2325, 0.486, 0.1973], ["C", "2a", 0.3151, 0.3438, 0.1591], ["C", "2a", 0.4103, 0.1573, 0.7369], ["C", "2a", 0.4697, 0.0326, 0.8195], ["C", "2a", 0.4836, 0.3638, 0.2133], ["H", "2a", 0.0186, 0.5406, 0.9665], ["H", "2a", 0.0573, 0.0682, 0.5639], ["H", "2a", 0.0869, 0.3365, 0.3295], ["H", "2a", 0.1244, 0.2535, 0.8409], ["H", "2a", 0.1442, 0.8025, 0.2729], ["H", "2a", 0.1761, 0.7548, 0.7444], ["H", "2a", 0.2127, 0.5251, 0.5526], ["H", "2a", 0.2343, 0.9583, 0.4751], ["H", "2a", 0.2448, 0.9511, 0.1092], ["H", "2a", 0.2478, 0.6078, 0.1564], ["H", "2a", 0.2789, 0.5019, 0.2993], ["H", "2a", 0.2783, 0.3386, 0.0573], ["H", "2a", 0.2888, 0.2188, 0.189], ["H", "2a", 0.3421, 0.8087, 0.9662], ["H", "2a", 0.3895, 0.1483, 0.6379], ["H", "2a", 0.471, 0.7614, 0.8266], ["H", "2a", 0.4907, 0.0513, 0.918], ["O", "2a", 0.401, 0.351, 0.9177], ["O", "2a", 0.4505, 0.4839, 0.7411], ["N", "2a", 0.4474, 0.1569, 0.4559], ["N", "2a", 0.4509, 0.8456, 0.6486], ["N", "2a", 0.4913, 0.2452, 0.3995], ["S", "2a", 0.3734, 0.3573, 0.7854]], "relaxed_in": "r²SCAN+rVV10", "starting_structure": "a measured one from the Crystallography Open Database"}, "values": {"refractive_index_at_long_wavelengths": 1.74, "electronic_permittivity": 3.01, "refractive_index_at_589_nm": 1.78, "refractive_index_at_589_nm_by_polarisation": {"along b": 1.7, "nearly perpendicular to the ab plane": 1.79, "at 7° from a": 1.83}, "birefringence_at_long_wavelengths": 0.121, "birefringence_at_589_nm": 0.135, "abbe_number": 25, "onset_of_direct_absorption_at_1_per_μm_eV": 4.51, "onset_above_band_gap_eV": 0.01, "onset_of_direct_absorption_at_10_per_μm_eV": 4.53, "direct_absorption_at_589_nm_per_μm": 0, "efficiency_of_an_ideal_solar_cell_0.5_μm_thick_by_direct_absorption_percent": 0.0}, "ground_state": {"method": "r²SCAN+rVV10", "program": "dft", "energy_above_hull_meV_per_atom": 281, "magnetic_order": "none"}, "notes_on_the_results": {"notes": ["Every transition is moved up by 0.78 eV, which makes the least direct gap 4.51 eV, as in HSE06. That is also its band gap, to within 0.02 eV.", "The transition across r²SCAN+rVV10's least direct gap, at a point near k = (0.46, 0.39, 0.06), is weak: its Kane energy 2|p|²/m is 0.20 eV, as a mean over polarisations. Several states lie at each end, and the Kane energy is summed over those at one end. The first transition at that point whose mean Kane energy is 1 eV or more lies 0.86 eV higher. But absorption is strong just above that gap, so the transition across the least direct gap doesn't describe the edge.", "Some polarisation reaches 1 per μm at 4.51 eV, and at 4.83 eV all of them do, a spread of 0.32 eV. The first polarisation lies nearly perpendicular to the bc plane and the last nearly perpendicular to the ab plane, 55° apart. In between, the strongest absorption falls back to 0.34 per μm, at 4.76 eV.", "Up to 12 eV, the mean ε₂, smoothed by 0.1 eV, has peaks of 0.62 at 4.6 eV, 3.7 at 5.4 eV and 6.5 at 6.2 eV."]}, "run_times": {"this_property": ["HSE06 single point with band energies (80 atoms, 8 k-points, bands at 8 k-points): 75 s on 32 vCPUs (Intel Xeon).", "r²SCAN+rVV10 single point with independent-particle optics (80 atoms, 24 k-points, 12-point k-mesh for the optics, 313 bands, k·p interpolation between the k-points): 73 s on 16 vCPUs (Intel Xeon).", "r²SCAN+rVV10 single point with independent-particle optics (80 atoms, 24 k-points, 1 k-point for the optics, 121 empty bands): 91 s on 16 vCPUs (Intel Xeon).", "Together these used 84 vCPU-minutes."]}}